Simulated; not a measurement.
{"formula": "BaSiTe3", "space_group": "P-1", "property": "lattice thermal conductivity", "of": {"temperature_K": 300}, "method": {"name": "harmonic phonons by finite displacements in r²SCAN+rVV10", "program": "Our DFT code for the forces and phonopy 4.13 for the interpolation, with our own scripts for the force constants and sums", "known_error": "In our tests of r²SCAN, 11 of 136 crystals with a measured structure had an imaginary mode, and in 7 crystals whose lowest mode was at 20i to 73i cm⁻¹, VASP's lay within 9 cm⁻¹ of it."}, "notes": ["Wavevectors q are in the reciprocal axes of the conventional cell.", "The values leave out spin–orbit coupling.", "The remaining notes are on the crystal's structure and ground state.", "Without spin–orbit coupling, a narrow gap in r²SCAN+rVV10 of a compound of Sb, Te, Hg or Tl can be too wide as well as too narrow.", "With spin–orbit coupling a gap in r²SCAN+rVV10 is usually too narrow, so it needn't be nearer the real one than the gap without."], "caution": "Some of these results are doubtful; see the notes after them.", "values": {"conductivity_W_per_m_K": null}, "structure": {"cell": {"a": 5.687, "b": 7.865, "c": 8.111, "alpha": 79.79, "beta": 86.97, "gamma": 88.45}, "sites": [["Ba", "2i", 0.2344, 0.1646, 0.182], ["Si", "2i", 0.0003, 0.3271, 0.6556], ["Te", "2i", 0.2243, 0.608, 0.615], ["Te", "2i", 0.2399, 0.7026, 0.0779], ["Te", "2i", 0.2644, 0.0784, 0.6337]], "relaxed_in": "r²SCAN+rVV10", "starting_structure": "a calculated one from the Alexandria database"}, "ground_state": {"method": "r²SCAN+rVV10", "program": "our DFT code", "energy_above_hull_meV_per_atom": 65, "magnetic_order": "none"}, "notes_on_the_results": {"notes": ["No conductivity was calculated, since the Boltzmann equation needs every phonon to be real.", "There are imaginary modes at 4 of the 8 wavevectors that were calculated. The lowest calculated mode is 17i cm⁻¹ at q = (0, 0, 1/2). It has 81% of its kinetic energy on Te and 18% on Ba. Te moves furthest. So the crystal would probably distort at 0 K, unless zero-point motion prevents it. Heat can make such a structure stable, which harmonic phonons can't show."]}, "run_times": {"this_property": ["Our DFT code, r²SCAN+rVV10 single point, 145 runs: from 7 s (10 atoms, 64 k-points) to 31 s (20 atoms, 32 k-points) on 16 vCPUs, summing to 40 min.", "Our DFT code, r²SCAN DFPT permittivity and Born charges with their ground state (10 atoms, 64 k-points, further k-points of its own for the field's response): 1.9 min on 16 vCPUs (AMD EPYC).", "phonopy, phonon spectrum and thermal properties from given force constants (10 atoms): 3 s on 4 vCPUs (AMD EPYC).", "phonopy, phonon density of states from given force constants (10 atoms): 3 s on 4 vCPUs (AMD EPYC).", "Together these used 11 vCPU-hours."]}}